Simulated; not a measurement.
{"formula": "BaTi4O9", "space_group": "Pmmn", "property": "point defect", "of": {"defect": "interstitial O"}, "method": {"name": "DD-RSH-CAM supercell at one k-point, with the atoms relaxed from where r²SCAN left them after a search in PBEsol, and corrected for its size, with r²SCAN's changes of energy in a larger supercell of 224 atoms", "program": "VASP 6.6.1, with our DFT code for the band gap and the permittivities, and pydefect 0.10.1 for the correction", "known_error": "This sort of defect wasn't checked systematically, but donors' levels deeper than 0.1 eV were 0.4 eV from measured ones on average, and anion vacancies' 0.2 eV; those tests had no larger supercell and no relaxation in the hybrid."}, "notes": ["Charges from 0 to −2 were calculated, in a supercell of 112 atoms whose images lie 9.9 Å apart. There, at one mean-value k-point, away from Γ, VASP relaxed 23 defect structures with PBEsol, and then, with r²SCAN, the best at each charge that the defect held. A relaxation stops, often at its first step in the second functional, once it is predicted to gain under 4 meV more in the first or 8 meV in the second, and that gain is counted. One that runs out of steps may have up to 50 meV left. The size correction (after Kumagai and Oba) uses a static permittivity of 37 to 57 by axis.", "VASP then relaxed the perfect cell and four of the defect's structures in DD-RSH-CAM, on the same lattice. The perfect cell's atoms moved by up to 0.08 Å, which gained 0.42 eV, and the defect's structures were given the same moves beforehand. The valence-band top is the perfect cell's highest level, moved by r²SCAN's step from its k-point to the true top. The gap of 5.68 eV is DD-RSH-CAM's by our DFT code on r²SCAN's structure, plus the 0.07 eV by which relaxing widened it at the cell's k-point. DD-RSH-CAM's share of exact exchange falls from 100% at short range to 19% at long range, which is the inverse of the crystal's electronic permittivity, and is half way between at 0.3 Å. Where a band edge is made of d levels whose shell isn't full, DD-RSH-CAM's gap can be far too wide: by 1 to 3 eV in the monoxides from MnO to NiO (Liu et al., 2020, J. Phys.: Condens. Matter 32, 015502). In our tests it is 0.7 eV too wide in TiO₂, whose shell is empty, and in LiCoO₂, whose cobalt has no moment, it is 6.5 eV where HSE06 gives 4.2.", "Each charge's spin was chosen at a k-point that splits degenerate levels, and in PBEsol unless another came close there, so a higher one may be the true one. Only its likeliest places were calculated, so a lower one may have been missed. Only the nearest neighbours are listed, so longer bonds may be left out.", "The remaining notes are on the crystal's structure and ground state.", "In a wide-gap oxide of Ti, V, Nb, Ta, Mo or W, the gap in r²SCAN is typically 0 to 15% below the measured edge of absorption, by our tests."], "values": {"host_band_gap_eV": 5.68, "stable_charges": [0, -2], "further_charges_may_be_stable": true, "transition_levels": [{"charges": "0/-2", "above_valence_band_eV": 3.22, "below_conduction_band_eV": 2.46}]}, "structure": {"origin_choice": 2, "cell": {"a": 3.786, "b": 14.571, "c": 6.323}, "sites": [["Ba", "2a", 0.25, 0.25, 0.2118], ["Ti", "4e", 0.25, 0.538, 0.695], ["Ti", "4e", 0.25, 0.6284, 0.248], ["O", "2b", 0.25, 0.75, 0.1604], ["O", "4e", 0.25, 0.0104, 0.3485], ["O", "4e", 0.25, 0.0994, 0.7593], ["O", "4e", 0.25, 0.5956, 0.938], ["O", "4e", 0.25, 0.6511, 0.5431]], "relaxed_in": "r²SCAN", "starting_structure": "a calculated one from the Materials Project"}, "ground_state": {"method": "r²SCAN", "program": "our DFT code", "energy_above_hull_meV_per_atom": 9, "magnetic_order": "none"}, "notes_on_the_results": {"notes": ["With r²SCAN, VASP also relaxed the states that are stable or nearly so in a larger supercell, of 224 atoms whose images lie 14.7 Å apart, and corrected them likewise. That changed their energies by +0.01 eV at 0, +0.03 eV at −1 and +0.08 eV at −2. DD-RSH-CAM wasn't run in that cell, and its energies at those charges are given the same changes.", "As the Fermi level rises through the gap, the defect's charge goes from 0 to −2. (0/−2) lies 3.22 eV above the valence-band top and 2.46 eV below the conduction-band bottom. It takes more than one electron at once (negative U), and there the charge −1 lies 0.26 eV higher. No positive state was found to be stable in the gap.", "Counting from the valence-band top, the study from r²SCAN's energies, in HSE06's gap of 4.4 eV, has (0/−2) at 2.30 eV. That puts (0/−2) 2.14 eV below HSE06's conduction-band bottom.", "At a charge of −2, it has 2 Ti at 1.87 Å and 1 O at 2.28 Å, and one O atom has moved 1.1 Å away from it. At a charge of 0, it has 1 O at 1.44 Å, and one O atom has moved 0.8 Å away from it.", "The defect's own relaxation in DD-RSH-CAM gained 0.05 eV at 0, 0.06 eV at −1 and 0.12 eV at −2.", "The following capture's numbers are only for information, and aren't settled, since one of its two states isn't counted as stable. At a charge of −2 the defect can capture a hole from the valence-band top, which frees 2.96 eV. The atoms then move, by 3.8 amu^½ Å in mass-weighted distance, and give 1.84 eV to phonons, so the emission peaks at 1.12 eV. Of that relaxation, 0.25 eV is the correction for the cell's size, mostly for the ions' polarisation beyond it. The motion and its forces are only those within the cell. By the forces that set off that motion, the phonons' mean energy is 56 meV, and so the Huang–Rhys factor is 33. That makes the band 0.75 eV wide at half its height in the cold, and 0.85 eV at 300 K. The two states' parabolas cross 0.17 eV up, which is the classical barrier to capture without light. Any error in DD-RSH-CAM's gap passes into these energies. This capture is at the level (−1/−2), 2.96 eV above the valence-band top and 2.72 eV below the conduction-band bottom. That isn't among the levels above, since the state at a charge of −1 misses being stable by 0.26 eV where it comes nearest. In that state, with one unpaired electron and 86% of the atoms' spin on two O, it has 2 Ti at 1.95 Å, 1 O at 1.96 Å and 1 Ba at 2.74 Å, and one O atom has moved 1.0 Å away from it.", "No run was made at a positive charge, since the search stops where PBEsol shows no level of the defect's own for more holes, so such a state isn't ruled out."]}, "run_times": {"this_property": ["Our DFT code, r²SCAN DFPT permittivity and Born charges with their ground state (28 atoms, 24 k-points, further k-points of its own for the field's response): 24 s on 16 vCPUs (AMD EPYC).", "Our DFT code, RPA@r²SCAN dielectric matrix at one q-point with its ground state (28 atoms, 4 k-points, 1,455 empty bands, 150 eV screening cutoff): 68 s on 16 vCPUs (AMD EPYC).", "Our DFT code, DD-RSH-CAM single point (28 atoms, 18 k-points): 82 s on 16 vCPUs (AMD EPYC).", "Our DFT code, DD-RSH-CAM's screened stand-in single point with band energies (28 atoms, 18 k-points, bands at 8 k-points): 3.9 min on 16 vCPUs (AMD EPYC).", "Our DFT code, r²SCAN single point (28 atoms, 24 k-points): 21 s on 4 vCPUs (AMD EPYC).", "Our DFT code, HSE06 single point with band energies (28 atoms, 18 k-points, bands at 8 k-points): 3.5 min on 16 vCPUs (AMD EPYC).", "Our DFT code, r²SCAN single point with band energies (28 atoms, 64 k-points, bands at 4 k-points): 36 s on 4 vCPUs (AMD EPYC).", "Our DFT code, r²SCAN DFPT Γ-point phonons, permittivity and Born charges with their ground state (28 atoms, 24 k-points, further k-points of its own for the field's response): 1.8 min on 16 vCPUs (Intel Xeon).", "pydefect, finite-size charge corrections, 27 runs: 2 to 10 s each on 4 vCPUs, summing to 94 s.", "Its runs, timed or not, include those on the perfect crystal, and the semilocal search for the defect's structures."]}}